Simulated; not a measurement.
{"material": "amorphous WO₃", "defect": "Mo in place of W", "method": "These results are calculated by density functional theory, in the hybrid HSE06 unless a key names another functional. The film is modelled by 6 periodic cells, with no surface, which were chosen from 7 for a low energy and a wide gap. First the learned potential PET-MAD-S 1.6 quenched them from the melt at about 70 K/ps, with springs to keep hot anions from pairing. r²SCAN then aged each by keeping whichever of over 100 local disturbances lowered it, and r²SCAN+rVV10 relaxed it to zero stress. Plain r²SCAN then relaxed its atoms once more. Each site is a random W atom of a cell. The film only relaxes about the defect, and isn't melted or annealed with it, so an impurity that was there during growth may be bonded otherwise. Our plane-wave PAW DFT code relaxed each charge at fixed volume and spin, first in r²SCAN (500 eV) from distorted starts and from the neighbouring charges' structures, and then in HSE06 (450 eV) from the best of those, at Γ. Spin–orbit coupling and zero-point motion are left out. Charged cells have Kumagai and Oba's correction, and vertical levels that of Gake et al., both in our own code, with the film's dielectric constants from perturbation theory in r²SCAN, at Γ in one to three of its cells.", "known_error": "In our tests, mostly on vacancies, H and main-group guests in oxides and nitrides, a site's thermodynamic level in HSE06 moved by 0.05 eV in VASP at the same structures (root mean square), by 0.2 in a cell four times as large, and by 0.2 with 60% more starts, which moved a mean of six sites by 0.1. Most hardly moved, and a few by 1 eV or more. Those starts moved HSE06's vertical levels by 0.4 eV, and formation energies in both HSE06 and r²SCAN by 0.2, apart from two sites in Si₃N₄. Where we compared them, HSE06's gaps of such cells lay from about 1.5 eV under measured ones (SiO₂ and AlN) to about 1 over (Nb₂O₅), so whether a level near an edge is in a real film's gap isn't settled.", "check_against_measurements": "In HSE06, eleven vertical levels in amorphous oxides were 0.9 eV from measured absorption, photoemission and detrapping energies (root mean square), which misses our bar of 0.6, though an absorption also has the attraction that these leave out. The error in a change was 1.2 eV, against 2.1 for predicting none. HSE06's thermodynamic levels in two silicate glasses failed against redox potentials in melts: under 80% of pairs were in order, and changes were worse than predicting none. A melt compensates each charge and these cells don't, and the errors follow the defect's charge, by about 1 eV for each unit.", "definitions": "A level is the Fermi level at which two relaxed charges are equal in energy, whatever barrier lies between them. A vertical level keeps the atoms of its first charge, and has no attraction between electron and hole. Each method's edges are its own highest filled and lowest empty levels of the same cell with nothing added. They can be tail states, and they and the film's own traps can lie on the miscoordinated atoms that a fast quench leaves. U is the level at which a charge gains an electron less that at which it loses one. It is given only at sites where every carrier is on or beside the defect, and the spin on the Mo changes in both steps with no bond between anions made or broken, so its mean needn't be the difference of the mean levels. A carrier counts as spread if under about half of it lies in a sphere of 15 atoms' volume. So small a cell can't hold a shallow, hydrogen-like state. A state with no unpaired electron is spin-restricted. Each method has its own state of each charge, which is the lowest that it found, except that one with a spread carrier has to be 0.7 eV lower to count, and one with a carrier trapped elsewhere 0.5 eV. Charges that weren't tried can be lower, as the film itself can trap further carriers. A bond is any contact within 0.45 Å of the covalent radii's sum that no third atom bridges at over 80°. Formation energies have the Fermi level at the method's own valence edge, and exchange atoms with bcc Mo and bcc W. They leave out what the glass itself gained, where undoing the defect shows a gain. If the Mo held all the change, its formal valence would be the charge plus 6. An atom's spin or share is that in its Voronoi cell.", "charges_tried": ["+1", "0", "−1", "−2", "−3"], "site": "3 of 6", "place_angstrom": [6.96, 7.74, 6.19], "bonds_of_the_W_that_was_there_in_r2scan": "O at 1.79, O at 1.79, O at 1.83, O at 1.97, O at 2.07, O at 2.08 Å", "the_host_cells_atoms_by_number_of_bonds_in_r2scan": {"O": {"1": 17, "2": 60, "3": 4}, "W": {"5": 13, "6": 14}}, "structure_before_relaxing_made_from_the_r2scan_host": {"lattice_angstrom": [[13.076, 2.743, 0.456], [2.852, 10.944, 2.184], [0.395, 2.059, 14.539]], "positions_angstrom": {"O1": [8.55, 12.13, 15.22], "O2": [10.51, 5.98, 4.17], "O3": [5.85, 3.83, 6.12], "O4": [2.91, 10.72, 3.11], "O5": [12.76, 9.62, 3.88], "O6": [4.72, 9.64, 12.73], "O7": [7.08, 9.39, 11.33], "O8": [12.87, 6.83, 3.3], "O9": [10.05, 4.89, 6.62], "O10": [13.39, 7.77, 11.85], "O11": [3.62, 7.99, 7.64], "O12": [4.78, 4.95, 12.53], "O13": [14.14, 7.93, 5.31], "O14": [7.73, 2.81, 4.44], "O15": [4.32, 8.75, 2.22], "O16": [5.36, 11.27, 7.78], "O17": [4.28, 4.92, 7.91], "O18": [10.1, 7.51, 7.58], "O19": [7.68, 4.61, 8.01], "O20": [5.98, 8.4, 14.82], "O21": [10.49, 11.22, 4.57], "O22": [10.87, 10.92, 14.27], "O23": [13.02, 7.49, 15.55], "O24": [7.53, 10.27, 8.55], "O25": [6.2, 11.68, 1.29], "O26": [10.71, 8.49, 5.16], "O27": [15.04, 8.64, 7.47], "O28": [14.76, 5.8, 6.96], "O29": [2.77, 11.97, 0.78], "O30": [8.43, 6.86, 5.55], "O31": [8.42, 12.11, 6.99], "O32": [10.35, 10.4, 7.93], "O33": [9.4, 5.57, 13.91], "O34": [11.16, 7.65, 13.64], "O35": [6.84, 6.98, 10.2], "O36": [11.23, 9.99, 1.83], "O37": [4.05, 6.64, 10.38], "O38": [4.61, 10.13, 0.04], "O39": [5.66, 3.57, 2.86], "O40": [11.34, 9.56, 16.38], "O41": [10.44, 7.19, 16.1], "O42": [0.83, 9.67, 4.92], "O43": [7.0, 10.67, 13.68], "O44": [9.21, 9.17, 3.04], "O45": [5.45, 9.0, 9.21], "O46": [8.83, 9.38, 15.59], "O47": [13.3, 12.42, 14.07], "O48": [3.81, 6.3, 5.14], "O49": [15.44, 7.12, 3.03], "O50": [1.76, 12.27, 4.91], "O51": [2.87, 2.23, 1.25], "O52": [5.73, 6.54, 6.66], "O53": [5.84, 4.56, 9.98], "O54": [6.24, 2.3, 8.39], "O55": [7.56, 7.81, 7.87], "O56": [4.88, 6.03, 2.67], "O57": [3.48, 8.89, 4.68], "O58": [11.6, 9.11, 10.33], "O59": [13.94, 6.94, 9.09], "O60": [14.42, 9.64, 10.0], "O61": [1.92, 9.33, 0.82], "O62": [5.92, 7.24, 12.45], "O63": [7.08, 13.35, 13.02], "O64": [12.45, 8.51, 8.16], "O65": [5.74, 9.25, 6.57], "O66": [8.31, 8.07, 13.43], "O67": [9.14, 8.62, 9.79], "O68": [13.09, 9.58, 13.94], "O69": [2.41, 6.97, 3.1], "O70": [7.97, 9.53, 5.87], "O71": [7.37, 4.7, 1.19], "O72": [2.16, 5.14, 13.46], "O73": [14.06, 10.79, 16.21], "O74": [3.77, 3.1, 4.56], "O75": [3.19, 10.45, 9.34], "O76": [5.96, 7.81, 4.36], "O77": [6.43, 11.79, 5.38], "O78": [2.98, 10.42, 6.64], "O79": [14.33, 4.87, 4.31], "O80": [12.19, 6.49, 6.43], "O81": [4.96, 5.92, 14.9], "W82": [13.32, 8.36, 10.1], "W83": [6.05, 2.9, 4.58], "W84": [6.25, 8.97, 13.02], "W85": [6.11, 3.97, 8.11], "W86": [6.86, 12.35, 14.35], "W87": [5.43, 5.96, 11.06], "W88": [10.3, 6.44, 6.01], "W89": [4.3, 7.65, 3.67], "W90": [3.29, 2.5, -0.5], "W91": [7.25, 8.71, 9.65], "W92": [13.79, 7.16, 7.08], "W93": [2.29, 10.52, 4.94], "W94": [5.59, 4.89, 1.45], "W95": [12.93, 7.74, 13.76], "W96": [9.77, 10.81, 15.77], "W97": [3.7, 6.34, 6.94], "W98": [1.13, 5.73, 3.07], "W99": [10.63, 8.91, 8.68], "W100": [15.82, 5.36, 3.66], "W101": [10.87, 9.71, 3.89], "W102": [11.5, 5.9, 2.62], "W103": [9.32, 7.13, 14.56], "W104": [7.03, 10.77, 6.8], "W105": [12.69, 11.17, 15.01], "W106": [3.22, 10.26, 1.34], "W107": [4.17, 9.89, 8.09], "Mo108": [6.96, 7.74, 6.19]}}, "gap_in_hse06_ev": 3.6, "gap_in_r2scan_ev": 2.44, "levels": [{"charges": "+1/0", "above_valence_edge_in_hse06_ev": 0.96, "below_conduction_edge_in_hse06_ev": 2.64, "above_valence_edge_in_r2scan_ev": 0.12, "notes_on_hse06": ["Here the spin changes on the atoms beside the Mo, and hardly on the Mo itself."]}, {"charges": "0/−1", "above_valence_edge_in_hse06_ev": 2.93, "below_conduction_edge_in_hse06_ev": 0.67, "above_valence_edge_in_r2scan_ev": 2.14}, {"charges": "−1/−2", "above_valence_edge_in_hse06_ev": 3.51, "below_conduction_edge_in_hse06_ev": 0.09, "above_valence_edge_in_r2scan_ev": 2.49}, {"charges": "−2/−3", "above_valence_edge_in_hse06_ev": 3.27, "below_conduction_edge_in_hse06_ev": 0.33, "above_valence_edge_in_r2scan_ev": 2.62, "notes_on_hse06": ["Here a carrier lies mainly on the film's atoms beyond the defect's first neighbours at charge −3, in a trap that the film has anyway or that the defect made."]}, {"charges": "−1/−3", "above_valence_edge_in_hse06_ev": 3.39, "below_conduction_edge_in_hse06_ev": 0.21, "above_valence_edge_in_r2scan_ev": 2.55, "notes_on_hse06": ["Here a carrier lies mainly on the film's atoms beyond the defect's first neighbours at charge −3, in a trap that the film has anyway or that the defect made."]}], "vertical_levels": [{"from_charge": "+1", "to_charge": "0", "above_valence_edge_in_hse06_ev": 2.87, "below_conduction_edge_in_hse06_ev": 0.73}, {"from_charge": "−1", "to_charge": "0", "above_valence_edge_in_hse06_ev": 1.84, "below_conduction_edge_in_hse06_ev": 1.76}, {"from_charge": "−2", "to_charge": "−1", "above_valence_edge_in_hse06_ev": 3.08, "below_conduction_edge_in_hse06_ev": 0.52}], "u_by_charge_in_hse06_ev": {"−1": 0.58}, "states_in_hse06": [{"charge": "+1", "unpaired_electrons": 1, "carriers": "on or beside the defect", "lowest_of_the_charges_tried_at_fermi_levels": "below 0.96 eV", "formation_energy_in_r2scan_ev": 0.82, "correction_included_in_hse06_ev": -0.01, "bonds_of_the_added_Mo": "O at 1.75, O at 1.77, O at 1.81, O at 1.95, O at 2.05, O at 2.15 Å", "atoms_with_most_spin": [{"atom": "O55", "spin": 0.88, "from_the_added_atom_angstrom": 2.2, "bonds": "W at 2.05, Mo at 2.15 Å"}], "other_minima": [{"uncorrected_energy_over_this_in_hse06_ev": 0.42, "unpaired_electrons": 1}], "unpaired_electrons_tried_in_either_method": [1], "starts": {"HSE06": 3, "r²SCAN": 14}, "largest_force_ev_per_angstrom": 0.021, "relaxed_positions_of_atoms_that_moved_over_0.15_angstrom": {"O1": [8.64, 12.09, 15.0], "O9": [9.97, 5.17, 6.73], "O15": [4.18, 8.7, 2.16], "O17": [4.43, 4.95, 7.87], "O18": [10.06, 7.84, 7.48], "O19": [7.77, 4.31, 8.11], "O21": [10.53, 11.27, 4.37], "O22": [11.05, 10.89, 14.17], "O25": [6.39, 11.66, 1.31], "O26": [10.68, 8.55, 5.01], "O30": [8.4, 6.99, 5.49], "O32": [10.41, 10.61, 8.19], "O36": [11.27, 9.93, 1.69], "O39": [5.79, 3.65, 2.89], "O44": [9.26, 9.22, 2.85], "O46": [9.05, 9.37, 15.36], "O47": [13.53, 12.37, 14.02], "O52": [5.84, 6.66, 6.7], "O54": [6.11, 2.18, 8.46], "O62": [5.78, 7.31, 12.37], "O66": [8.24, 8.03, 13.3], "O80": [12.14, 6.65, 6.49], "W84": [6.09, 9.0, 12.99], "W88": [10.26, 6.65, 6.02], "W89": [3.98, 7.56, 3.54], "W96": [9.89, 10.86, 15.59], "W98": [0.92, 5.45, 3.14], "W99": [10.61, 9.06, 8.77], "W101": [10.9, 9.75, 3.74], "W102": [11.3, 5.79, 2.58], "W103": [9.28, 7.21, 14.43], "W105": [12.87, 11.14, 14.93], "Mo108": [6.82, 7.82, 5.84]}}, {"charge": "0", "unpaired_electrons": 0, "lowest_of_the_charges_tried_at_fermi_levels": "above 0.96 eV and below 2.93 eV", "formation_energy_in_r2scan_ev": 0.95, "bonds_of_the_added_Mo": "O at 1.73, O at 1.75, O at 1.81, O at 1.96, O at 2.10, O at 2.19 Å", "unpaired_electrons_tried_in_either_method": [0], "starts": {"HSE06": 1, "r²SCAN": 9}, "largest_force_ev_per_angstrom": 0.038, "relaxed_positions_of_atoms_that_moved_over_0.15_angstrom": {"O4": [2.73, 10.63, 3.08], "O39": [5.78, 3.66, 2.95]}}, {"charge": "−1", "unpaired_electrons": 1, "carriers": "on or beside the defect", "lowest_of_the_charges_tried_at_fermi_levels": "above 2.93 eV and below 3.39 eV", "formation_energy_in_r2scan_ev": 3.08, "correction_included_in_hse06_ev": 0.06, "bonds_of_the_added_Mo": "O at 1.72, O at 1.88, O at 1.97, O at 2.00, O at 2.02, O at 2.06 Å", "atoms_with_most_spin": [{"atom": "Mo108", "spin": 0.68}], "unpaired_electrons_tried_in_either_method": [1], "starts": {"HSE06": 1, "r²SCAN": 7}, "largest_force_ev_per_angstrom": 0.031, "relaxed_positions_of_atoms_that_moved_over_0.15_angstrom": {"O4": [2.77, 10.66, 3.06], "O18": [10.13, 7.67, 7.55], "O19": [7.68, 4.45, 8.11], "O32": [10.4, 10.5, 8.06], "O37": [4.03, 6.62, 10.54], "O39": [5.79, 3.7, 2.97], "O54": [6.09, 2.26, 8.45], "W91": [7.26, 8.57, 9.48], "Mo108": [6.89, 7.81, 6.01]}}, {"charge": "−2", "unpaired_electrons": 0, "carriers": "on or beside the defect", "formation_energy_in_r2scan_ev": 5.57, "correction_included_in_hse06_ev": 0.16, "bonds_of_the_added_Mo": "O at 1.73, O at 1.87, O at 1.99, O at 2.02, O at 2.04, O at 2.05 Å", "other_minima": [{"uncorrected_energy_over_this_in_hse06_ev": -0.28, "unpaired_electrons": 2, "carriers": "some away from the defect"}], "unpaired_electrons_tried_in_either_method": [0, 2], "starts": {"HSE06": 2, "r²SCAN": 9}, "largest_force_ev_per_angstrom": 0.03, "relaxed_positions_of_atoms_that_moved_over_0.15_angstrom": {"O4": [2.73, 10.66, 3.03], "O39": [5.75, 3.66, 2.94], "O42": [0.77, 9.72, 5.07], "O52": [5.74, 6.66, 6.56], "O61": [1.87, 9.36, 0.67], "O76": [5.89, 7.91, 4.25], "W91": [7.29, 8.61, 9.47], "Mo108": [6.9, 7.82, 5.99]}}, {"charge": "−3", "unpaired_electrons": 3, "carriers": "some trapped elsewhere in the film", "lowest_of_the_charges_tried_at_fermi_levels": "above 3.39 eV", "formation_energy_in_r2scan_ev": 8.19, "correction_included_in_hse06_ev": 0.24, "bonds_of_the_added_Mo": "O at 1.84, O at 1.86, O at 1.98, O at 2.01, O at 2.07, O at 2.10 Å", "atoms_with_most_spin": [{"atom": "Mo108", "spin": 1.28}, {"atom": "W106", "spin": 0.46, "from_the_added_atom_angstrom": 6.5, "bonds": "O at 1.67, O at 1.90, O at 1.92, O at 1.94, O at 2.00 Å"}, {"atom": "W95", "spin": 0.15, "from_the_added_atom_angstrom": 9.1, "bonds": "O at 1.76, O at 1.83, O at 1.85, O at 1.94, O at 1.97, O at 2.36 Å"}, {"atom": "W88", "spin": 0.14, "from_the_added_atom_angstrom": 3.6, "bonds": "O at 1.68, O at 1.86, O at 1.90, O at 1.95, O at 1.99, O at 2.24 Å"}], "other_minima": [{"uncorrected_energy_over_this_in_hse06_ev": 0.06, "unpaired_electrons": 1}, {"uncorrected_energy_over_this_in_hse06_ev": 0.16, "unpaired_electrons": 3, "carriers": "some away from the defect"}], "unpaired_electrons_tried_in_either_method": [1, 3], "starts": {"HSE06": 4, "r²SCAN": 12}, "largest_force_ev_per_angstrom": 0.043, "relaxed_positions_of_atoms_that_moved_over_0.15_angstrom": {"O4": [2.64, 10.59, 3.05], "O18": [10.16, 7.68, 7.55], "O37": [4.07, 6.69, 10.52], "O39": [5.78, 3.67, 2.95], "O54": [6.09, 2.3, 8.45], "O61": [1.85, 9.32, 0.57], "O64": [12.5, 8.64, 8.21], "O76": [5.91, 7.82, 4.22], "W84": [6.34, 8.98, 12.91], "W91": [7.26, 8.62, 9.45], "W106": [3.13, 10.13, 1.27], "Mo108": [6.94, 7.8, 6.01]}}]}